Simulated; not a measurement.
{"formula": "VWMo", "space_group": "Amm2", "property": "relaxed structure and formation energy", "method": {"name": "r²SCAN", "program": "dft", "known_error": "On alloys and other crystals with few anions or none in our tests, it missed measured formation enthalpies by 0.05 eV per atom and volumes by 1.5% on average. Its competing phases and elements may have used any of our builds. Put on one zero, their energies agreed within 0.13 meV per atom in nine of ten, but about one magnetic run in fifty ended in another state."}, "notes": ["A learned potential took the relaxation's first steps, and DFT finished it. No distortion of lower symmetry was looked for, except any that an order of spins or orbitals brings, so the crystal may be unstable against one.", "The values with spin–orbit coupling rest on a further run, with no atom moved. All the others leave it out.", "The hull is built from a list of measured and predicted phases of these elements, in the same method. Most of those were relaxed by a learned potential and then loosely by DFT, which in a few left the potential's cell as it was.", "In our tests the cohesive energies of 22 transition metals missed by 0.4 eV per atom on average, and a compound carries its elements' errors in proportion.", "The states at the Fermi level are averaged over about 0.1 eV.", "A label such as V1 counts that element's sites, in the structure's order.", "The formation energy is relative to bcc V, bcc W and bcc Mo."], "structure": {"cell": {"a": 4.398, "b": 4.375, "c": 9.291}, "sites": [["V", "2a", 0, 0, 0], ["V", "2b", 0.5, 0, 0.1647], ["W", "2a", 0, 0, 0.3316], ["W", "2a", 0, 0, 0.6654], ["Mo", "2b", 0.5, 0, 0.499], ["Mo", "2b", 0.5, 0, 0.8341]], "relaxed_in": "r²SCAN", "before_relaxation": {"source": "a calculated one from the Alexandria database", "space_group": "Amm2", "cell": {"a": 4.422, "b": 4.404, "c": 9.334}, "sites": [["V", "2a", 0, 0, 0], ["V", "2b", 0.5, 0, 0.1643], ["W", "2a", 0, 0, 0.3314], ["W", "2a", 0, 0, 0.6651], ["Mo", "2b", 0.5, 0, 0.499], ["Mo", "2b", 0.5, 0, 0.8339]]}}, "values": {"formation_energy_eV_per_atom": -0.107, "energy_above_hull_meV_per_atom": 10, "cohesive_energy_eV_per_atom": 6.2, "band_gap_eV": 0.0, "states_at_fermi_level_per_eV_per_atom": 0.42, "unenhanced_sommerfeld_coefficient_mJ_per_K2_per_mol_of_atoms": 0.99, "density_g_per_cm3": 12.29, "volume_Å3_per_atom": 14.9, "magnetic_order": "none", "formation_energy_with_spin_orbit_eV_per_atom": -0.098, "band_gap_with_spin_orbit_eV": 0.0, "states_at_fermi_level_with_spin_orbit_per_eV_per_atom": 0.43, "dimensions_of_bonding": 3, "is_polar": true, "nearest_neighbours_Å": {"Mo–Mo": 2.67, "V–Mo": 2.67, "V–W": 2.67, "W–W": 2.68}, "neighbours": {"V1": "6 W (4 at 2.67 to 2.69 and 2 at 3.08 to 3.11 Å), 2 V at 2.68 Å and 6 Mo (2 at 2.69 and 4 at 3.10 Å)", "V2": "6 Mo (4 at 2.67 to 2.69 and 2 at 3.07 to 3.11 Å), 2 V at 2.68 Å and 6 W (2 at 2.69 and 4 at 3.10 Å)", "W1": "3 W (2 at 2.68 and 1 at 3.10 Å), 5 V (4 at 2.69 and 1 at 3.08 Å) and 6 Mo (2 at 2.69 and 4 at 3.10 Å)", "W2": "7 V (2 at 2.67, 4 at 3.10 and 1 at 3.11 Å), 3 W (2 at 2.68 and 1 at 3.10 Å) and 4 Mo (2 at 2.69 and 2 at 2.70 Å)", "Mo1": "3 Mo (2 at 2.67 and 1 at 3.11 Å), 7 V (2 at 2.67, 4 at 3.10 and 1 at 3.11 Å) and 4 W at 2.69 Å", "Mo2": "3 Mo (2 at 2.67 and 1 at 3.11 Å), 5 V (4 at 2.69 and 1 at 3.07 Å) and 6 W (2 at 2.70 and 4 at 3.10 Å)"}, "lowest_mixture_of_other_formulas": [{"formula": "V2Mo3", "space_group": "R-3m", "share_of_atoms": 0.556, "formation_energy_eV_per_atom": -0.137, "structure_is_from": "Alexandria"}, {"formula": "VW3", "space_group": "Fm-3m", "share_of_atoms": 0.444, "formation_energy_eV_per_atom": -0.092, "structure_is_from": "the Materials Project"}], "energy_above_that_mixture_meV_per_atom": 10}, "notes_on_the_results": {"notes": ["Another structure of this formula, one from OQMD in space group I4mm, lies 10 meV per atom below the crystal. That structure has a formation energy of −0.117 eV per atom and 14.8 Å³ per atom, and is listed with 3 atoms in its primitive cell. On its own mesh of k-points, that structure's gap is zero in r²SCAN.", "No lower state came from starting with parallel or opposed spins."]}, "run_times": {"relaxation_and_ground_state": ["The learned potential PET-OMat, first guess at the structure, which DFT may not use (6 atoms): 6 s on 4 vCPUs (AMD EPYC).", "r²SCAN single point, 10 runs: from 15 s (6 atoms, 384 k-points, light settings) to 69 s (12 atoms, 180 k-points, spin-polarised, light settings) on 4 vCPUs (Intel Xeon), summing to 6.3 min.", "r²SCAN single point, 2 runs (12 atoms, 192 k-points, spin-polarised, light settings): 15 to 24 s each on 16 vCPUs (Intel Xeon).", "r²SCAN relaxation (6 atoms, 400 k-points, 6 steps): 65 s on 4 vCPUs (Intel Xeon).", "r²SCAN relaxation (6 atoms, 972 k-points, 6 steps): 17 s on 16 vCPUs (Intel Xeon).", "r²SCAN single point with band energies (6 atoms, 640 k-points, bands at 375 k-points): 16 s on 16 vCPUs (Intel Xeon).", "r²SCAN single point with density of states (6 atoms, 300 k-points, 2,400-point k-mesh for the density of states): 38 s on 4 vCPUs (Intel Xeon).", "r²SCAN+SOC single point with density of states (6 atoms, 300 k-points, 2,400-point k-mesh for the density of states): 2.0 min on 16 vCPUs (Intel Xeon).", "Together these used 84 vCPU-minutes."]}}